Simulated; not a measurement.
{"film": "amorphous Ga₂O₃", "defect": "an oxygen vacancy", "series": "Oxygen vacancies in amorphous Ga₂O₃, from site to site", "method": "Plane-wave PAW DFT in our DFT code, at the one k-point (¼, ¼, ¼) and at the film's own fixed lattice. r²SCAN found the structures, with the middle of a smooth cutoff at 330 eV in the searches and then at 540 eV. HSE06, DD-PBE0 and HISS are single points at those structures, at 510 eV. DD-PBE0 has 1/ε∞ = 0.307 of exact exchange, by the film's calculated ε∞, and HISS is a double range-separated hybrid. An even number of electrons was relaxed without spin, and then tested for a lower magnetic state in r²SCAN, but in the hybrids only at saddles with a narrow gap. \"HSE06, relaxed\" is no single point, but has each structure converged again in HSE06. At each charge DFT relaxed starting structures about the site, and for a full shell that stayed there a learned potential proposed more. The lowest form at the site was taken, which needn't be the lowest in the cell. Where hops were searched, it then settled, step by step, into any lower minimum that it reaches with its electrons kept, either over less than 0.2 eV or, if that minimum is no hop away, by a way no higher than its lowest hop. Values are for the settled form unless they say otherwise. A vacancy lies at that O site of the perfect film which is left over when all O are matched to those by the least movement, so it can move while trapped electrons stay on some of the same metals. An ionised one often settles at another site, and its main level then includes that move. Annealing, which wasn't done, would let an ionised one find lower sites and the glass close up further about it, and so raise its levels. A formation energy has the Fermi level at the conduction edge, counts O from ½O₂ and H from ½H₂ at rest, and has Kumagai and Oba's correction for a charge's images. A level (q/q′) is the Fermi level at which those charges tie. Levels are counted from the same method's conduction edge in the perfect cell, with its atoms at rest, so a negative one is in the gap and a positive one in the band. That edge is at Γ, from a 2×2×2 mesh. Electrons that spread over more than a quarter of the atoms are the band's, and give no value. Atoms' shares and charges, lengths and harmonic wavenumbers are r²SCAN's. A free energy adds the ideal gas and three modes for each atom that comes or goes, and no other change in the film's vibrations or edges. To see whether the glass itself had relaxed, each full shell's form was undone, with any missing O put back in the best of up to 25 holes. A form one hop away wasn't, and may include such a gain. It's the end of one of the lowest few hops, and others may end lower. In, Ga and Zn count as bonded to O within 2.65, 2.35 and 2.5 Å, and to H within 2.45, 2.2 and 2.25. A bond to O is broken or made if it passes that by 0.15 Å on both sides. Coordinates are in Å from the O, the vacant site, the H or the middle of two H.", "film's_making": "The film is modelled by 8 cubic, periodic and stoichiometric cells of 180 atoms, with no surface and no hydrogen of their own. A learned potential cooled each from a melt, at 10 K/ps from 1,900 to 700 K, at no pressure. r²SCAN relaxed the cells to zero pressure, though a cube keeps a shear stress of about 1 GPa, and aged them: it put a vacancy (neutral, and +2) or a proton at each O, or a hydride beside each metal atom, relaxed, undid that and relaxed again, and kept any form that was over 0.04 eV lower with no O–O or metal–metal bond. A wider search can still find lower ones. A sputtered or ALD film isn't made so, and its structure may differ.", "known_errors": "At 34 sites r²SCAN's search was repeated with twice the effort and another seed. Of their 60 forms, 49 kept their energy within 0.05 eV. Seven came out lower, by up to 0.4 eV (about 30% of r²SCAN's gap), and four higher, by up to 0.75. Forms in five compositions were relaxed again in cells eight times as large, in r²SCAN at the lower cutoff and with no new search. Some bare vacancies then gave their electrons to the band, and fell by 0.4 to 1.5 eV (30% of r²SCAN's gap or more), so the small cell can hold forms that a film wouldn't. They were all three neutral ones whose filled level lay within 0.3 eV of the conduction edge, three of 13 from there to 0.7, and seven of nine at +1 within 0.6, but none of 13 deeper forms. With electrons kept at the defect, 39 levels moved by 0.05 eV (root mean square; 4% of that gap), and 81 formation energies by 0.06, but 20 others, in which more than five atoms move over 0.5 Å, by 0.18 (15%). At the same structures, 16 r²SCAN levels differed in VASP by 0.04 eV, and 40 formation energies by 0.07 (root mean squares; 3 and 5% of the gap). From each method's conduction edge, 29 levels lay on average 0.57 eV higher in r²SCAN than in the RPA with G₀W₀'s edge, and 0.40 higher in HSE06 (19 and 14% of G₀W₀'s gap). DD-PBE0's and HISS's differed from the RPA's by 2 and 5% of it (root mean squares), though their gaps are 17% wider. Where the ionised vacancy barely stays at its site, how far it settles depends on the search. ", "lab_check": "We found no measured thermodynamic level or formation energy of this defect in an amorphous film, so those and their trends with composition are unchecked. In crystalline ZnO, each method makes the vacancy deep, with no stable +1 charge, as is observed. Its filled level's depth there was 32% (1.0 eV) less than its absorption peak's energy in HSE06, which misses our bar of 0.8 eV, and 9 to 11% less in DD-PBE0 and HISS. With no bar set, 53 neutral vacancies' filled levels in amorphous InGaZnO₄ were compared with the mean optical depths of states in two sorts of transistor, which were put down to vacancies only by comparison with DFT. On average HSE06's were 17 and 31% too shallow, DD-PBE0's 36 and 13% too deep, and HISS's within 15%. HSE06's gap of amorphous InGaZnO₄ is 21% under measured ones, and DD-PBE0's and HISS's are 8 to 9% over.", "cell": {"atoms": "Ga72 O108", "side_Å": 12.96, "film's_density_g/cm³": 5.26}, "site": "cell 8, site 129 (Ga3), an O that was chosen at random, apart from its cell's others", "that_O_in_the_perfect_film": {"its_metals_(and_how_many_O_each_has)": "Ga at 1.85 Å (4 O), Ga at 1.92 Å (5 O), Ga at 1.95 Å (5 O)", "Bader_charge_e": -1.32, "electron's_potential_energy_over_the_mean_at_O_eV": 0.2, "atoms_within_3.5_Å_xyz": "O 0.00 0.00 0.00; Ga 1.13 1.27 -0.71; Ga 0.07 -1.01 1.63; Ga 0.07 -1.55 -1.18; O 0.77 -2.36 0.42; O -0.72 0.58 2.56; O -1.79 -1.21 -1.72; O 1.39 -0.86 -2.32; O -1.43 2.46 0.37; O 0.49 1.71 -2.41; O 2.86 0.71 -0.80; Ga -2.16 1.37 1.73; O 1.36 2.84 0.33; O -3.11 0.27 0.63; Ga -2.99 0.06 -1.24; O 1.41 -0.85 2.90; O -1.25 -2.26 2.17"}, "cell's_gap_eV": {"r²SCAN": 2.52, "HSE06": 3.67, "DD-PBE0": 4.97, "HISS": 4.71, "HSE06, relaxed": 3.71}, "calculated_static_permittivity_in_the_correction": 11.1, "charges": [{"charge": "+2", "starting_structures": "27, of which 1 went to another place or bonding", "film's_change": {"furthest_move": "Ga by 1.26 Å", "move_over_0.5_Å": "1 Ga and 1 O", "bonds_broken": "2 Ga–O", "bonds_made": "1 Ga–O"}, "atoms_within_3.5_Å_xyz": "O 0.78 -1.89 0.31; Ga 0.09 -1.58 -1.40; Ga 0.01 -1.19 1.87; O -0.54 0.55 2.23; O -1.71 -1.14 -1.71; O -1.35 2.38 0.26; O 1.42 -0.75 -2.29; Ga -2.12 1.37 1.65; O 2.89 0.68 -0.66; O -3.05 0.23 0.59; Ga 1.94 2.08 -1.27; O 0.64 1.85 -2.54; Ga -3.01 0.09 -1.28; O 1.40 -0.94 3.00; O 1.50 3.09 0.21", "formation_energy_eV": {"r²SCAN": 5.31, "HSE06": 5.6, "DD-PBE0": 6.7, "HISS": 6.53, "HSE06, relaxed": 5.65}, "of_which_the_images'_correction_in_r²SCAN_eV": 0.51, "a_lower_form_one_hop_away": {"hop": "the vacancy moves", "barrier_in_r²SCAN_eV": 0.28, "formation_energy_eV": {"r²SCAN": 4.98, "HSE06": 5.27, "DD-PBE0": 6.37, "HISS": 6.15, "HSE06, relaxed": 5.3}}}, {"charge": "+1", "starting_structures": "7, of which 2 gave electrons to the conduction band", "trapped_electrons": {"of_the_highest_filled_level": "Ga with 3 O has 36% (and gains 0.54 e), Ga with 4 O has 7% (and gains 0.11 e)", "closest_of_those_metals": "Ga–Ga at 3.10 Å, against 3.05 in the perfect film"}, "film's_change": {"furthest_move": "O by 0.40 Å"}, "trapped_electrons'_Kohn–Sham_level_eV": {"r²SCAN": -1.24, "HSE06": -1.86, "DD-PBE0": -2.99, "HISS": -2.49, "HSE06, relaxed": -1.86}, "formation_energy_eV": {"r²SCAN": 5.24, "HSE06": 5.38, "DD-PBE0": 6.0, "HISS": 6.1, "HSE06, relaxed": 5.41}, "of_which_the_images'_correction_in_r²SCAN_eV": 0.15}, {"charge": "0", "starting_structures": "34, of which 1 gave electrons to the conduction band", "trapped_electrons": {"of_the_highest_filled_level": "Ga with 3 O has 28% (and gains 0.81 e), Ga with 4 O has 12% (and gains 0.33 e)", "closest_of_those_metals": "Ga–Ga at 2.68 Å, against 3.05 in the perfect film"}, "film's_change": {"furthest_move": "Ga by 0.25 Å"}, "atoms_within_3.5_Å_xyz": "Ga 1.03 1.06 -0.65; Ga 0.10 -1.39 -1.20; Ga 0.07 -1.10 1.73; O 0.82 -2.18 0.40; O -0.64 0.56 2.37; O -1.76 -1.13 -1.71; O -1.45 2.43 0.36; O 1.46 -0.92 -2.41; O 0.50 1.68 -2.44; O 2.85 0.71 -0.84; Ga -2.18 1.36 1.72; O 1.35 2.77 0.30; O -3.10 0.26 0.61; Ga -3.02 0.11 -1.26; O 1.41 -0.88 2.95; O -1.24 -2.34 2.19", "trapped_electrons'_Kohn–Sham_level_eV": {"r²SCAN": -1.23, "HSE06": -1.87, "DD-PBE0": -2.98, "HISS": -2.43, "HSE06, relaxed": -1.89}, "formation_energy_eV": {"r²SCAN": 4.56, "HSE06": 4.41, "DD-PBE0": 4.53, "HISS": 4.85, "HSE06, relaxed": 4.4}, "a_lower_form_one_hop_away": {"hop": "the vacancy moves", "barrier_in_r²SCAN_eV": 1.35, "formation_energy_eV": {"r²SCAN": 4.25, "HSE06": 4.1, "DD-PBE0": 4.22, "HISS": 4.52, "HSE06, relaxed": 4.1}}}], "level_(+2/0)_from_the_conduction_edge_eV": {"r²SCAN": -0.37, "HSE06": -0.6, "DD-PBE0": -1.09, "HISS": -0.84, "HSE06, relaxed": -0.62}, "that_level_with_the_lower_forms_one_hop_away_eV": {"r²SCAN": -0.36, "HSE06": -0.58, "DD-PBE0": -1.08, "HISS": -0.81, "HSE06, relaxed": -0.6}, "stable_charge_at_the_conduction_edge,_before_any_hop": {"r²SCAN": "0", "HSE06": "0", "DD-PBE0": "0", "HISS": "0", "HSE06, relaxed": "0"}, "those_methods_agree_on_it": true, "levels_with_every_charge_at_the_chosen_site_eV": {"(+2/+1)": {"r²SCAN": -0.07, "HSE06": -0.22, "DD-PBE0": -0.7, "HISS": -0.43, "HSE06, relaxed": -0.24}, "(+1/0)": {"r²SCAN": -0.68, "HSE06": -0.97, "DD-PBE0": -1.48, "HISS": -1.25, "HSE06, relaxed": -1.0}}, "correlation_energy_U_there,_the_second_electron's_level_less_the_first's_eV": {"r²SCAN": -0.61, "HSE06": -0.75, "DD-PBE0": -0.78, "HISS": -0.82, "HSE06, relaxed": -0.76}, "note_on_the_runs": "A run of rough relaxations has up to four, with the time of all and the steps of the longest.", "run_times": ["rough r²SCAN relaxations of a search, in our DFT code, 29 runs (179 to 180 atoms): 46 to 741 s each on 8 vCPUs (AMD EPYC, Intel Xeon).", "relaxations with a learned potential, and not DFT, 2 runs (179 atoms): 5 to 6 s each on one shared H100.", "r²SCAN relaxation and single point, in our DFT code, 5 runs (179 to 180 atoms): 252 to 485 s each on 8 vCPUs (AMD EPYC).", "single points in HSE06, DD-PBE0, HISS, with the search for lower states, in our DFT code, 4 runs (179 to 180 atoms): 40 to 87 s each on one H200.", "HSE06 relaxation and single point, in our DFT code, 4 runs (179 to 180 atoms): 23 to 45 s each on one H200.", "rough r²SCAN relaxations of a search, in our DFT code, 4 runs (179 atoms): 168 to 485 s each on 4 vCPUs (AMD EPYC).", "the molecule O₂ in each method, in our DFT code (2 atoms): 46 s on one H200.", "r²SCAN force constants by finite differences, in our DFT code (180 atoms): 310 s on 8 vCPUs (AMD EPYC).", "single points in r²SCAN, HSE06, DD-PBE0, HISS, with the search for lower states, in our DFT code (180 atoms): 123 s on one H200.", "single points in HSE06, with the search for lower states, in our DFT code (180 atoms): 40 s on one H200."]}